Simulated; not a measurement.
{"formula": "Ba2SnTe2S2", "space_group": "P2_1/m", "property": "Mössbauer parameters", "of": {"nucleus": "119Sn"}, "method": {"name": "r²SCAN+rVV10", "program": "dft", "known_error": "In our tests its isomer shifts missed 27 measured ones by 0.12 mm/s on average, and its splittings were typically a quarter off, and too large for tin(II)."}, "notes": ["The parameters are for atoms at rest. Velocities are for the γ ray of 23.87 keV. The splitting has the sign of eQVzz, for the excited level's tabulated quadrupole moment Q of −132 mb (Stone, IAEA, INDC(NDS)-0833, 2021).", "The isomer shift is against CaSnO₃ or SnO₂, from the density at the nucleus by a straight line that is fitted to the measured shifts of 27 sites. How well it ranks similar crystals hasn't been tested.", "Spin–orbit coupling is left out, which can move the gradients at and beside Sn and Te. In our tests it moved some heavy elements' by next to nothing, and Bi's in Bi₂Se₃ by over half.", "The remaining notes are on the crystal's structure and ground state.", "Without spin–orbit coupling, a narrow gap in r²SCAN+rVV10 of a compound of Sb, Te, Hg or Tl can be too wide as well as too narrow."], "structure": {"cell": {"a": 7.555, "b": 7.127, "c": 9.043, "beta": 107.29}, "sites": [["Ba", "2e", 0.1939, 0.25, 0.0459], ["Ba", "2e", 0.2152, 0.25, 0.5581], ["Sn", "2e", 0.7649, 0.25, 0.6876], ["Te", "2e", 0.5903, 0.25, 0.3791], ["Te", "2e", 0.6083, 0.25, 0.921], ["S", "4f", 0.0124, 0.0034, 0.2582]], "relaxed_in": "r²SCAN+rVV10", "starting_structure": "a guess, made by putting other elements into another crystal's structure, and relaxing or resizing it with learned potentials"}, "values": {"sites": {"Sn": {"isomer_shift_mm_per_s": 1.52, "quadrupole_splitting_mm_per_s": -0.24, "Vzz_1e21_V_per_m2": 2.65, "asymmetry": 0.75, "Vzz_axis": "along b"}}}, "ground_state": {"method": "r²SCAN+rVV10", "program": "dft", "energy_above_hull_meV_per_atom": 0, "magnetic_order": "none"}, "notes_on_the_results": {"notes": ["By Löwdin's projections, Sn's valence shell holds 1.21 s and 2.19 p electrons, of which the p orbital along the axis of Vzz holds 0.68 electrons, and the two across it 0.75 each on average. These counts move charge from anions to cations, so they compare only between sites with like neighbours, and to about 0.03 electron. In our tests an imbalance of under 0.2 electron followed the gradient poorly. In a few test crystals an s electron was worth about +3.6 mm/s of shift, and a p electron −0.4."]}, "run_times": {"this_property": ["r²SCAN+rVV10 single point with electric field gradients (14 atoms, 90 k-points): 13 s on 16 vCPUs (AMD EPYC).", "r²SCAN+rVV10 single point (14 atoms, 90 k-points): 19 s on 16 vCPUs (AMD EPYC).", "Together these used 8.5 vCPU-minutes."]}}